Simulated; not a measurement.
{"formula": "Bi2O2Se", "space_group": "I4/mmm", "property": "an insulator's quasiparticle gap, as photoemission measures it", "method": {"name": "a repeat of G₀W₀, starting from the crystal as relaxed in r²SCAN", "program": "VASP 6.6.1", "settings": {"start": "r²SCAN"}, "as_run": ["G₀W₀ was repeated only on a coarser k-mesh and with the smaller bases, with no estimate of the repeat's own error. The corrections for finer meshes and for the largest basis are our DFT code's in both results, and are unchecked."], "by_quantity": ["band gap, least direct gap: G₀W₀ from r²SCAN"], "the_first_calculation_in_general": "One step of many-body perturbation theory corrects a starting functional's band edges for screened exchange and correlation. Excitons, phonons and spin–orbit coupling, which usually lower absorption edges, are left out. Started from r²SCAN it averaged 0.1 eV above 24 simple solids' measured gaps, and started from HSE06 0.3, scattering by 0.2. From r²SCAN, shallow filled d levels left gaps too narrow, by 1.4 eV in CuCl and 0.5 in ZnO, probably partly because our basis is incomplete. Our DFT code calculates the quasiparticle levels. Our own scripts extrapolate them in plane waves and k-points, interpolate the corrections onto the crystal's denser bands, and for heavy atoms may estimate spin–orbit coupling from its effect in r²SCAN."}, "notes": ["VASP repeated G₀W₀ from r²SCAN on the ground state's structure, with its own PAW files, on 8 k-points. VASP also repeated the runs that extrapolate the basis, up to a cutoff of 260 eV in the screening, on a coarse mesh. The corrections for finer meshes and higher cutoffs are our DFT code's."], "caution": "Some of these results are doubtful; see the notes after them.", "structure": {"cell": {"a": 3.893, "c": 12.287}, "sites": [["Bi", "4e", 0, 0, 0.3524], ["O", "4d", 0, 0.5, 0.25], ["Se", "2a", 0, 0, 0]], "relaxed_in": "r²SCAN", "starting_structure": "a calculated one from the Materials Project"}, "values": {"band_gap_by_G₀W₀_from_r²SCAN_in_eV": 1.2, "least_direct_gap_by_G₀W₀_from_r²SCAN_in_eV": 2.14, "excess_of_the_least_direct_gap_over_the_band_gap_by_G₀W₀_from_r²SCAN_in_eV": 0.94}, "notes_on_the_results": {"notes": ["Band gap by G₀W₀: 1.20 eV with VASP's runs in place of those of our DFT code, against 1.19 from our DFT code alone. The least direct gap is 2.14 eV, against 2.12.", "G₀W₀ was repeated only on a coarser k-mesh and with the smaller bases, with no estimate of the repeat's own error. The corrections for finer meshes and for the largest basis are our DFT code's in both results, and are unchecked."]}, "run_times": {"this_calculation": ["VASP, G₀W₀@r²SCAN quasiparticle energies with their ground state, 3 runs (5 atoms, 2×2×2 k-mesh): from 67 s (256 bands, 100 eV screening cutoff) to 5.2 min (928 bands, 260 eV screening cutoff) on 16 vCPUs (AMD EPYC), summing to 8.2 min."]}}